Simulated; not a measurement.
{"formula": "CaPt2GeSi", "space_group": "P4/nmm", "property": "orbital make-up of the electronic states", "method": {"name": "r²SCAN, with Löwdin's projections of the states", "program": "our DFT code", "known_error": "In our tests on 61 crystals, our DFT code and VASP agreed within 0.05 eV on a centre and 1 point on a share nine times in ten, but another choice of orbitals often changes a share by 10 to 60% of itself, and typically moves a centre by 0.1 eV, or by 0.3 for an early metal's d and 0.7 for a metal's p."}, "notes": ["Our DFT code projects the states on free atoms' orbitals, made orthogonal by Löwdin's method, and our own script averages over energy, so counts and shares are approximate.", "A shell's centre is the mean energy of the middle 80% of its filled states, over all its element's atoms, and its marks are the means around their 10% and 90% points. Its count includes its share of the bonds, so a formally empty shell has one too.", "Energies are from the Fermi level, and states are counted down to −12 eV, or −17 for Ge 4s, Ge 4p and Si 3p. A shell may have gaps between its marks, so its centre is a mean and needn't be a level. Weight in a distant band can pull a mark far out, and the centre too.", "Densities of states are of both spins, and are converged to about 5%, except beside narrow peaks and in dips. Those at the Fermi level are averaged over about 0.1 eV, so beside a steep edge they take in its tail.", "The rest of the states lies in shells that aren't named, such as most elements' outer s, or in no orbital, as between the atoms. Most metals' empty p shells aren't projected on, so their neighbours' counts and shares take in part of that weight.", "The empty d shell of Ca is projected on for the shares, and not for the counts.", "The d shell of Ca is wide enough to take in part of the neighbours' states, so its weight at the Fermi level can be too high.", "These states are calculated without spin–orbit coupling, which would split Pt 5d."], "caution": "The crystal's structure or ground state is in some doubt; see the notes after the results.", "values": {"filled_shells": {"Pt 5d": {"electrons_per_atom": 9.0, "centre_eV": -4.22, "lower_mark_eV": -6.3, "upper_mark_eV": -2.1}, "Ge 4s": {"electrons_per_atom": 1.5, "centre_eV": -9.33, "lower_mark_eV": -11.0, "upper_mark_eV": -2.4}, "Ge 4p": {"electrons_per_atom": 3.1, "centre_eV": -3.97, "lower_mark_eV": -6.4, "upper_mark_eV": -0.6}, "Si 3p": {"electrons_per_atom": 3.0, "centre_eV": -4.09, "lower_mark_eV": -8.0, "upper_mark_eV": -0.6}}, "states_at_the_fermi_level_per_eV_per_atom": 0.44, "mean_states_per_eV_per_atom_in_ranges_from_the_fermi_level": {"−1.5 to 0 eV": 0.42, "−0.3 to 0 eV": 0.5, "0 to 0.3 eV": 0.4, "0 to 1.5 eV": 0.35}, "shares_at_the_fermi_level_percent": {"Pt 5d": 37, "Ge 4p": 22, "Ca 3d": 15, "Si 3p": 13, "Ge 4s": 1, "the rest": 11}, "states_at_the_fermi_level_per_eV_per_atom_of_its_element": {"Ca 3d": 0.32, "Pt 5d": 0.4, "Ge 4s": 0.031, "Ge 4p": 0.49, "Si 3p": 0.29}}, "structure": {"origin_choice": 2, "cell": {"a": 4.209, "c": 10.193}, "sites": [["Ca", "2c", 0.25, 0.25, 0.2565], ["Pt", "2a", 0.75, 0.25, 0], ["Pt", "2c", 0.25, 0.25, 0.6188], ["Ge", "2c", 0.25, 0.25, 0.8631], ["Si", "2b", 0.75, 0.25, 0.5]], "relaxed_in": "r²SCAN", "starting_structure": "a calculated one from the Open Quantum Materials Database"}, "ground_state": {"method": "r²SCAN", "program": "our DFT code", "energy_above_hull_meV_per_atom": 11, "magnetic_order": "none"}, "notes_on_the_results": {"notes": ["Within 1.5 eV of the Fermi level the density of states, per eV and atom and averaged over about 0.1 eV, is highest (0.52) at −0.15 eV. Within 1.5 eV of the Fermi level it is lowest (0.27) at +1.15 eV.", "The remaining notes are on the crystal's structure and ground state.", "Another structure of this formula, one from OQMD in space group P4/nmm too but with its atoms arranged differently, lies 11 meV per atom below the crystal."]}, "run_times": {"this_property": ["Our DFT code, r²SCAN single point with density of states, 2 runs (10 atoms, 324 k-points, 1,792-point k-mesh for the density of states): 16 to 17 s each on 16 vCPUs (AMD EPYC).", "Of these, the runs added for the analysis of the shells (methods run: r²SCAN) used 4.3 vCPU-minutes.", "Of these, the runs added for the analysis of the Fermi level (methods run: r²SCAN) used 4.5 vCPU-minutes.", "A calculation may also rest on runs that weren't added for it."]}}